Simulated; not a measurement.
{"formula": "La2RhAu", "space_group": "R-3m", "property": "plasma frequency and Fermi velocity", "method": {"name": "r²SCAN", "program": "The DFT code and BoltzTraP2 26.3.1", "known_error": "In our tests on 28 metals, its plasma frequencies missed the measured ones by 13% in the median and were mostly too high, most of all in the magnets Fe and FeSn, at 1.7 and 2.6 times the measured."}, "notes": ["BoltzTraP2 interpolated the bands from 1513 irreducible k-points. The sums over the Fermi surface are at 300 K, without spin–orbit coupling. The plasma frequency is Drude's, unscreened. All electrons are taken to have one mean free path λ, which isn't calculated. Correlations that make electrons heavier are left out."], "structure": {"cell": {"a": 4.204, "c": 21.697}, "sites": [["La", "6c", 0, 0, 0.2599], ["Rh", "3a", 0, 0, 0], ["Au", "3b", 0, 0, 0.5]], "relaxed_in": "r²SCAN", "starting_structure": "a calculated one from the Alexandria database"}, "values": {"plasma_frequency_eV": 3.67, "rms_fermi_velocity_1e5_m_per_s": 5.43, "resistivity_times_mean_free_path_1e-16_ohm_m2": 21.2, "lowest_plasma_frequency_eV": 3.37, "highest_plasma_frequency_eV": 4.2, "resistivity_times_mean_free_path_along_best_axis_1e-16_ohm_m2": 16.3, "resistivity_times_mean_free_path_along_worst_axis_1e-16_ohm_m2": 25.0}, "ground_state": {"method": "r²SCAN", "program": "dft", "energy_above_hull_meV_per_atom": 40, "magnetic_order": "none"}, "notes_on_the_results": {"notes": ["The plasma frequency is 3.37 eV in the ab plane and 4.20 along c, with a root mean square of 3.67. On their own k-mesh, these sums have 0.48 states per eV and atom at the Fermi level.", "The resistivity times λ is 25.0 × 10⁻¹⁶ Ω m² in the ab plane and 16.3 along c, with a harmonic mean of 21.2.", "The remaining notes are on the crystal's structure and ground state.", "Another structure of this formula, one from Alexandria in space group P2_1/m, lies 36 meV per atom below the crystal."]}, "run_times": {"this_property": ["r²SCAN single point with band energies, 5 runs (4 atoms, 500 k-points): from 18 s (bands at 213 k-points) to 39 s (bands at 320 k-points) on 4 vCPUs (Intel Xeon), summing to 2.4 min.", "r²SCAN single point with band energies, 2 runs (4 atoms, 500 k-points): 12 s (bands at 512 k-points) and 27 s (bands at 1,513 k-points) on 16 vCPUs (Intel Xeon).", "BoltzTraP2, band interpolation and Boltzmann transport, 4 runs (4 atoms, 2 bands): from 5 s (98 irreducible k-points) to 15 s (1,513 irreducible k-points) on 4 vCPUs (AMD EPYC), summing to 33 s.", "Together these used 22 vCPU-minutes."]}}